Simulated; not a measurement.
{"formula": "C13H8AgF3N2O3S2", "space_group": "P-1", "property": "point defect", "of": {"defect": "H vacancy", "site": ["H", "2i", 0.4743, 0.639, 0.5091]}, "method": {"name": "HSE06 supercell at one k-point, with the atoms held where r²SCAN+rVV10 left them after a search in PBEsol, and corrected for its size", "program": "VASP 6.6.1, with our DFT code for the band gap and the permittivities, and pydefect 0.10.1 for the correction"}, "notes": ["Charges from +3 to −1 were calculated, in a supercell of 128 atoms whose images lie 11.4 Å apart. There, at one mean-value k-point, away from Γ, VASP relaxed ten defect structures with PBEsol, and then, with r²SCAN+rVV10, the best at each charge that the defect held. A relaxation stops, often at its first step in the second functional, once it is predicted to gain under 4 meV more in the first or 8 meV in the second, and that gain is counted. One that runs out of steps may have up to 50 meV left. The size correction (after Kumagai and Oba) uses a static permittivity of 3.4 to 4.6 by axis. Of three sites it is on the one that is lowest at a charge of +1, by 1.34 and 1.42 eV in PBEsol. Its other charges were started only there, and on another site its levels may differ. Of the eight sites that H has, only three were calculated.", "Only the nearest neighbours are listed, so longer bonds may be left out.", "The remaining notes are on the crystal's structure and ground state.", "r²SCAN+rVV10 puts Cu's and Ag's filled d levels too high, so such a compound's gap is typically 0.6 to 1.1 eV too narrow, and can close."], "caution": "Some of these results are doubtful; see the notes after them.", "structure": {"cell": {"a": 7.96, "b": 9.724, "c": 10.218, "alpha": 110.65, "beta": 100.42, "gamma": 97.08}, "sites": [["Ag", "2i", 0.2142, 0.3489, 0.3733], ["C", "2i", 0.0125, 0.9818, 0.1951], ["C", "2i", 0.0036, 0.7646, 0.3216], ["C", "2i", 0.1, 0.1565, 0.8742], ["C", "2i", 0.1054, 0.2633, 0.811], ["C", "2i", 0.1227, 0.0123, 0.3291], ["C", "2i", 0.1188, 0.9028, 0.3901], ["C", "2i", 0.2488, 0.5283, 0.1767], ["C", "2i", 0.3257, 0.6336, 0.1313], ["C", "2i", 0.3305, 0.1374, 0.5305], ["C", "2i", 0.3881, 0.7998, 0.833], ["C", "2i", 0.4377, 0.6383, 0.4013], ["C", "2i", 0.4667, 0.7437, 0.2255], ["C", "2i", 0.474, 0.2534, 0.6361], ["O", "2i", 0.1065, 0.6209, 0.8111], ["O", "2i", 0.113, 0.7081, 0.6149], ["O", "2i", 0.2898, 0.5266, 0.6436], ["N", "2i", 0.2407, 0.1446, 0.4125], ["N", "2i", 0.3042, 0.5306, 0.3096], ["H", "2i", 0.0147, 0.0667, 0.149], ["H", "2i", -0.0004, 0.682, 0.37], ["H", "2i", 0.1371, 0.4414, 0.1077], ["H", "2i", 0.187, 0.1818, 0.9781], ["H", "2i", 0.1964, 0.3701, 0.8654], ["H", "2i", 0.2735, 0.6295, 0.0243], ["H", "2i", 0.4743, 0.639, 0.5091], ["H", "2i", 0.4694, 0.1739, 0.8081], ["S", "2i", 0.2033, 0.6463, 0.7115], ["S", "2i", 0.2726, 0.9706, 0.5525], ["F", "2i", 0.3308, 0.9179, 0.9122], ["F", "2i", 0.4863, 0.7522, 0.9232], ["F", "2i", 0.4915, 0.8459, 0.7605]], "relaxed_in": "r²SCAN+rVV10", "starting_structure": "a measured one from the Crystallography Open Database"}, "values": {"host_band_gap_eV": 3.41, "stable_charges": [1, 0, -1], "transition_levels": [{"charges": "+1/0", "above_valence_band_eV": 0.28, "below_conduction_band_eV": 3.13}, {"charges": "0/-1", "above_valence_band_eV": 2.36, "below_conduction_band_eV": 1.05}]}, "ground_state": {"method": "r²SCAN+rVV10", "program": "our DFT code", "energy_above_hull_meV_per_atom": 294, "magnetic_order": "none"}, "notes_on_the_results": {"notes": ["VASP then ran HSE06 on three of the defect's structures and on the perfect cell, with the atoms held. Those are the states that were stable in r²SCAN or might become so, and the hybrid hasn't tested any other charge. The valence-band top is the perfect cell's highest level, moved by r²SCAN's step from its k-point to the true top, and the gap of 3.4 eV is HSE06's by our DFT code.", "As the Fermi level rises through the gap, the defect's charge goes from +1 to 0, then −1. (+1/0) lies 0.28 eV above the valence-band top and 3.13 eV below the conduction-band bottom. (0/−1) lies 2.36 eV above the valence-band top and 1.05 eV below the conduction-band bottom.", "Counting from the valence-band top, the study from r²SCAN+rVV10's energies, in the same gap, has (+1/0) at 0.52 eV; (0/−1) at 2.34 eV.", "At a charge of +1, one O atom nearby moves 1.0 Å towards the site, and then has 1 S at 1.48 Å, while 2 other O atoms move 0.5 to 0.6 Å. At a charge of 0, with one unpaired electron and 70% of the atoms' spin on one C and one Ag, its nearest C (at first 1.08 Å away) moves about 0.05 Å inwards. At a charge of −1, one Ag atom nearby moves 1.3 Å towards the site, and then has 1 C at 2.10 Å and 2 N at 2.19 to 2.52 Å.", "HSE06 often makes so wide a gap too narrow, by a few tenths of an eV or, in the widest, by over 2 eV, so levels may lie further from one edge or both than is given, and one just inside the true gap may be missed.", "The remaining notes are on the crystal's structure and ground state.", "Its volume ends 6% smaller than in the measured structure from which it began. The calculation leaves out thermal and zero-point expansion."], "on_the_method": {"known_error": "This sort of defect wasn't checked systematically, but donors' levels deeper than 0.1 eV were 0.3 eV from measured ones on average, and anion vacancies' 0.5 eV."}}, "run_times": {"this_property": ["Our DFT code, r²SCAN single point, 2 runs (64 atoms): 12 s (18 k-points) and 35 s (80 k-points) on 16 vCPUs (AMD EPYC).", "Our DFT code, r²SCAN single point with band energies, 3 runs (64 atoms): from 25 s (36 k-points, bands at 4 k-points) to 35 s (18 k-points, bands at 65 k-points) on 16 vCPUs, summing to 86 s.", "Our DFT code, HSE06 single point with band energies (64 atoms, 12 k-points, bands at 2 k-points): 6.7 min on 32 vCPUs (Intel Xeon).", "Our DFT code, r²SCAN DFPT Γ-point phonons, permittivity and Born charges with their ground state (64 atoms, 36 k-points, further k-points of its own for the field's response): 3.7 min on 16 vCPUs (AMD EPYC).", "pydefect, finite-size charge corrections, 11 runs: 2 to 3 s each on 4 vCPUs, summing to 27 s.", "Its runs, timed or not, include those on the perfect crystal, and the semilocal search for the defect's structures."]}}